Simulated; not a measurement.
{"formula": "SmTeI", "space_group": "Pmmn", "property": "relaxed structure and formation energy", "method": {"name": "r²SCAN+rVV10", "program": "our DFT code", "known_error": "On layered crystals in our tests, it missed measured formation enthalpies by 0.08 eV per atom and volumes by 1.9% on average. Its competing phases and elements may have used any of our builds. Put on one zero, their energies agreed within 0.13 meV per atom in nine of ten, but about one magnetic run in fifty ended in another state."}, "notes": ["A learned potential took the relaxation's first steps, and DFT finished it. No distortion of lower symmetry was looked for, except any that an order of spins or orbitals brings, so the crystal may be unstable against one.", "The values with spin–orbit coupling rest on a further run, with no atom moved. All the others leave it out. In our tests on six compounds, our DFT code and VASP differed by 0.01 eV per atom on average in the coupling's effect on the formation energy.", "The hull is built from a list of measured and predicted phases of these elements, in the same method. Most of those were relaxed by a learned potential and then loosely by DFT, which in a few left the potential's cell as it was.", "The formation energy is relative to rhombohedral Sm, trigonal Te and solid I₂.", "Sm is calculated as trivalent, with its 4f electrons held in the core, so their moment and levels are left out. Its PAW file is pslibrary's, regenerated with an added f projector that was set by agreement with VASP.", "Holding 4f in the core leaves false steps in formation energy from one lanthanide to the next. The energy above the hull mostly cancels these steps. A frozen 4f shell overstates the lanthanides' contraction. In our r²SCAN tests against measured cells, insulators' volumes were typically 2% too large with Pr or Nd and 1 to 2% too small with Dy to Tm, against 0.5% too large with Y, La or Lu. Sm's empty 4f level may really lie below the conduction band, and narrow the gap.", "The gap in r²SCAN+rVV10 is typically 20 to 30% too narrow, by our tests.", "With spin–orbit coupling a gap in r²SCAN+rVV10 is usually too narrow, so it needn't be nearer the real one than the gap without.", "Its values with spin–orbit coupling are our DFT code's without it, plus the changes that VASP finds in r²SCAN, since our DFT code can't add it with our PAW files that hold 4f electrons in the core."], "caution": "Some of these results are doubtful; see the notes after them.", "structure": {"origin_choice": 2, "cell": {"a": 4.417, "b": 6.194, "c": 8.697}, "sites": [["Sm", "2a", 0.25, 0.25, 0.1378], ["Te", "2b", 0.25, 0.75, 0.1175], ["I", "2b", 0.25, 0.75, 0.6141]], "relaxed_in": "r²SCAN+rVV10", "before_relaxation": {"source": "a calculated one from the Alexandria database", "space_group": "Pmmn", "origin_choice": 2, "cell": {"a": 4.457, "b": 6.237, "c": 9.596}, "sites": [["Sm", "2a", 0.25, 0.25, 0.1274], ["Te", "2b", 0.25, 0.75, 0.1048], ["I", "2b", 0.25, 0.75, 0.6461]]}}, "values": {"formation_energy_eV_per_atom": -1.658, "energy_above_hull_meV_per_atom": 25, "band_gap_eV": 1.69, "gap_is_direct": false, "least_direct_gap_eV": 1.7, "density_g_per_cm3": 5.65, "volume_Å3_per_atom": 39.65, "magnetic_order_without_4f_moments": "none", "formation_energy_with_spin_orbit_eV_per_atom": -1.639, "band_gap_with_spin_orbit_eV": 1.42, "least_direct_gap_with_spin_orbit_eV": 1.43, "dimensions_of_bonding": 2, "is_polar": false, "nearest_neighbours_Å": {"Sm–I": 3.09, "Sm–Te": 3.1}, "neighbours": {"Sm": "2 I at 3.09 Å and 4 Te (2 at 3.10 and 2 at 3.13 Å) [SmI₂Te₄ octahedron]", "Te": "4 Sm (2 at 3.10 and 2 at 3.13 Å)", "I": "2 Sm at 3.09 Å (91° apart)"}, "lowest_mixture_of_other_formulas": [{"formula": "Sm2Te3", "space_group": "Pnma", "share_of_atoms": 0.556, "formation_energy_eV_per_atom": -1.72, "structure_is_from": "the Materials Project"}, {"formula": "SmI3", "space_group": "Cmcm", "share_of_atoms": 0.444, "formation_energy_eV_per_atom": -1.639, "structure_is_by_analogy": true}], "energy_above_that_mixture_meV_per_atom": 25}, "notes_on_the_results": {"notes": ["Through its 4 Te and 2 I, Sm shares edges with 6 Sm, and corners with 2 Sm (Sm–Te–Sm 173°).", "The strongest bonds, judged by their lengths, form layers, and the shortest contact between those is I–I at 4.29 Å.", "Learned potentials relaxed some other structures of this formula and put them higher, and DFT didn't calculate them, so one may still be lower.", "No moments survive from a start with parallel spins.", "The band gap is indirect, from Γ to a point near k = (0.48, 0, 0). The least direct gap lies at Γ. Here k is in the reciprocal axes of the conventional cell.", "In VASP's r²SCAN, the gap with spin–orbit coupling is 1.45 eV, against 1.72 eV without it. Its band edges weren't searched for again with spin–orbit coupling, so its gap with that may be too wide."]}, "run_times": {"relaxation_and_ground_state": ["The learned potential PET-OMat, first guess at the structure, which DFT may not use (6 atoms): 16 s on 4 vCPUs (AMD EPYC).", "Our DFT code, r²SCAN+rVV10 single point (6 atoms, 36 k-points, spin-polarised): 17 s on 4 vCPUs (Intel Xeon).", "Our DFT code, r²SCAN+rVV10 relaxation, 2 runs (6 atoms): 25 s (54 k-points, 4 steps) and 29 s (36 k-points, 7 steps) on 4 vCPUs (Intel Xeon).", "Our DFT code, r²SCAN+rVV10 relaxation (6 atoms, 168 k-points, 4 steps): 7 s on 16 vCPUs (AMD EPYC).", "Our DFT code, r²SCAN+rVV10 single point with band energies, 3 runs (6 atoms, 54 k-points): from 7 s (bands at 15 k-points) to 27 s (bands at 78 k-points) on 4 vCPUs (Intel Xeon), summing to 44 s."]}}